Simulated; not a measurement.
{"formula": "ZrSe3", "space_group": "P2_1/m", "property": "the gap in a hybrid that is tuned to an exact condition in this crystal", "method": {"name": "an optimally tuned hybrid, starting from the crystal as relaxed in r²SCAN+rVV10", "program": "Our DFT code; Quantum ESPRESSO 7.5 and the patched development version 8.0dev_s227 for the tuning; Wannier90 4.0.3", "run_in": "an optimally tuned hybrid with spin–orbit coupling", "in_general": "It is a PBE-based variant of Wing et al.'s hybrid (arXiv:2012.03278). Exact exchange has a share 1/ε∞ at long range. At short range it is tuned until removing an electron from a valence Wannier function costs its level's depth. Elements beyond Ni bring spin–orbit coupling. On 16 simple solids' measured cells, ours missed measured gaps by 0.13 eV on average, 0.4 at worst, allowing for omitted zero-point motion. Quantum ESPRESSO gives the energies, Wannier90 the function, pydefect the images' term and our DFT code the bands. Our own scripts find the share and the function's level and spread, and take spin–orbit coupling and off-mesh edges from a simpler hybrid.", "caveats": ["With r²SCAN's permittivity in place of a hybrid's, this version's gaps lay 0.1 eV under the published method's on average in 16 solids, and 0.3 eV under at most."]}, "notes": ["The crystal as relaxed in r²SCAN+rVV10 was calculated, with no atom moved, in a hybrid based on PBE whose share of exact exchange changes smoothly with the distance between electrons, from one value to another, and is half-way at 1.3 Å. That distance, set by a range parameter of 0.2 per bohr, is held fixed. Quantum ESPRESSO and Wannier90 tuned the share, and our DFT code gave the bands.", "The share at short range was tuned on a Wannier function of the topmost isolated valence bands (8 per formula unit), the one whose mean level was highest in a first trial. Its centre is at Se, and its spread is 2.76 Å²."], "caution": "Some of these results are doubtful; see the notes after them.", "structure": {"cell": {"a": 5.438, "b": 3.762, "c": 9.494, "beta": 97.56}, "sites": [["Zr", "2e", 0.2144, 0.25, 0.3435], ["Se", "2e", 0.0446, 0.25, 0.8267], ["Se", "2e", 0.6141, 0.25, 0.8326], ["Se", "2e", 0.737, 0.25, 0.4456]], "relaxed_in": "r²SCAN+rVV10", "starting_structure": "a measured one from the Crystallography Open Database"}, "values": {"band_gap_by_the_optimally_tuned_hybrid_in_eV": 1.1, "excess_of_the_least_direct_gap_over_the_band_gap_by_the_optimally_tuned_hybrid_in_eV": 0.34, "tuned_share_of_exact_exchange_at_short_range_in_%": 26.6, "spread_of_the_Wannier_function_that_it's_tuned_on_in_Å²": 2.76}, "notes_on_the_results": {"notes": ["At long range the share is 10.8%, the inverse of the electronic permittivity, which by perturbation theory in r²SCAN is 9.30, the mean of the principal values 6.38, 10.29 and 11.22. One share is a rough description of screening that differs so much by direction.", "In exact theory, taking an electron out of the highest filled level costs just that level's depth. A solid's bands are too spread out to show whether a hybrid obeys this, so it is asked of the function. In a cell of 48 atoms, with 0.22 eV added for the hole's periodic images, taking the electron out cost 0.05 eV more than the depth at a share of 24%, and 0.02 eV less than the depth at a share of 28%. A straight line through those gives the tuned share, 26.6%. An error of a tenth in the images' term would move that by 1.2 points.", "Band gap in the tuned hybrid, with spin–orbit coupling: 1.10 eV, indirect, from Γ to the zone-boundary point k = (0.5, 0, 0). The least direct gap is 1.43 eV, at the zone-boundary point k = (0.5, 0, 0). Without the coupling the band gap is 1.18 eV. The change that the coupling makes was found on a coarser k-mesh. Here k is in the reciprocal axes of the conventional cell."]}, "run_times": {"this_calculation": ["Our DFT code, r²SCAN DFPT permittivity and Born charges with their ground state (8 atoms, 120 k-points, 480-point k-mesh for the density and further k-points of its own for the field's response): 1.9 min on 16 vCPUs (AMD EPYC).", "pydefect, image-charge correction: 1 s on 4 vCPUs (Intel Xeon).", "Our DFT code, PBE-based global hybrid single point, 2 runs (8 atoms): 20 s (50 k-points) and 31 s (80 k-points) on 16 vCPUs (AMD EPYC).", "Our DFT code, PBE-based global hybrid single point with band energies, 2 runs (8 atoms): 49 s (80 k-points, bands at 6 k-points) and 99 s (50 k-points, bands at 7 k-points) on 16 vCPUs.", "Our DFT code, range-separated hybrid single point, 2 runs (8 atoms): 28 s (50 k-points) and 37 s (80 k-points) on 16 vCPUs (AMD EPYC).", "Our DFT code, r²SCAN+SOC single point with band energies (8 atoms, 72 k-points, with a search for the band edges over many further k-points): 10 s on 16 vCPUs (AMD EPYC).", "Our DFT code, PBE-based global hybrid+SOC single point with band energies (8 atoms, 50 k-points, bands at 2 k-points): 5.5 min on 16 vCPUs (AMD EPYC)."]}}